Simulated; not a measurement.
{"material": "Li(110) on WC-ended W₂C(110) (ζ-Fe₂N structure)", "family": "metal films on conducting carbides and nitrides", "design": {"metal": "Li(110)", "substrate": "W2C(110):WC"}, "interface": "Li(110) on WC-ended W₂C(110) (ζ-Fe₂N structure)", "metal_structure": "bcc", "model": "A clean film on a clean face, at 0 K. It is strained to a common cell with at least six of its atoms to a layer, and never to a smaller one or a multiple of that, even where the two lattices match, so it usually meets the face at many different sites. The work of adhesion is the work to part them, or twice the metal's surface energy if that is less. The contact angle follows from it by the Young–Dupré equation.", "method": "r²SCAN+rVV10 with PAW at 450 eV, in the DFT code. The learned potential PET-MAD searched for the face's reconstruction and the film's placing, and DFT relaxed the lowest that it found, with the ceramic's lower half held and the film's outer layers rigid. There is no dipole correction. Each material's crystal and surface energy, and an insulator's band edges, were calculated once beforehand, and aren't among this design's timed runs.", "check_against_measurements": {"summary": "The work of adhesion was compared with published wetting, mostly read at second hand (Samsonov 1980, Xiao 1996, Nicholas 1998, Frage 2002, and others). Nearly all is of liquid drops, whose works were divided by 0.78, the median ratio of the liquids' measured tensions to the calculated surface energies. Only six pairs on these crystals were scored, too few for a verdict. Changes between Ag, Cu, Co and Ni on TiN were 0.89 J/m² off, against 1.68 for predicting none. The one change of substrate was 2.7 J/m² off, against a single doubtful angle for Co on ZrN, so the least change is supported only for a change of metal. On TiN and TiC, Ag, Cu, Co and Sn came out 0.5 to 1.2 J/m² too high. Pairs that reacted in the laboratory or were disputed were left out, though some are allowed here, such as Co on TiC. The angle was not scored, and the height is unchecked. Those six are all on the rock salt structure. Two that were found later, Cu on Mo₂C and Ag on Ti₂SnC, were missed by 0.1 and 0.2 J/m². The second was calculated to wet fully, so its value is just twice silver's surface energy. The other structures are unchecked, as are films of Sb, Bi and compounds.", "properties": {"work of adhesion": {"bar": "missed, with an error in a change of 1.30 J/m² where at most 0.45 was allowed, on 4 independent changes where 8 were needed", "least_change_taken_as_resolved": "1.5 J/m²"}}}, "warnings": ["This face's ending names its highest atoms, or an ionic crystal's highest cation, which needn't make up its whole outer plane."], "caution": "Some of these results are doubtful; see the notes after them.", "work_of_adhesion_J_per_m2": 1.1, "work_to_part_J_per_m2": 2.69, "work_to_part_before_sides_relax_J_per_m2": 3.16, "work_to_part_by_PET_MAD_J_per_m2": 2.49, "given_back_as_sides_relax_J_per_m2": {"film": 0.35, "ceramic": 0.11}, "contact_angle_degrees": 0, "metal_surface_energy_J_per_m2": 0.55, "ceramic_surface_energy_mean_of_both_faces_J_per_m2": 3.34, "first_layer_above_highest_ceramic_atom_angstrom": 1.43, "first_layer_to_nearest_ceramic_atom": {"Li–W": {"least_angstrom": 2.81, "mean_angstrom": 2.92, "film_atoms": 9, "film_atoms_near_the_least": 9, "near_means_within_angstrom": 0.35}, "Li–C": {"least_angstrom": 1.99, "mean_angstrom": 2.19, "film_atoms": 9, "film_atoms_near_the_least": 8, "near_means_within_angstrom": 0.35}}, "in_the_top_angstrom_of_a_cell_of_the_bare_face": "2 C and 2 W", "area_angstrom2": 79.8, "film_principal_strains": [0.042, -0.003], "angle_as_laid_between_film_shortest_in_plane_bond_and_face_shortest_repeat_degrees": 16.5, "k_mesh": [3, 3, 1], "crystals": ["W₂C is indexed in Pbcn, with a = 4.710 Å, b = 6.064 Å, c = 5.195 Å, as DFT relaxed it. It started from the Materials Project's entry mp-2034, which PET-MAD relaxed first."], "structure_relaxed_by_PET_MAD": {"cell_angstrom": [[-7.679, 5.195, 0.0], [-7.679, -5.195, 0.0], [0.0, 0.0, 30.319]], "elements": ["W", "W", "W", "W", "C", "C", "C", "C", "C", "C", "C", "C", "W", "W", "W", "W", "W", "W", "W", "W", "W", "W", "W", "W", "W", "W", "W", "W", "C", "C", "C", "C", "C", "C", "C", "C", "W", "W", "W", "W", "W", "W", "W", "W", "W", "W", "W", "W", "W", "W", "W", "W", "C", "C", "C", "C", "C", "C", "C", "C", "W", "W", "W", "W", "W", "W", "W", "W", "W", "W", "W", "W", "Li", "Li", "Li", "Li", "Li", "Li", "Li", "Li", "Li", "Li", "Li", "Li", "Li", "Li", "Li", "Li", "Li", "Li", "Li", "Li", "Li", "Li", "Li", "Li", "Li", "Li", "Li", "Li", "Li", "Li", "Li", "Li", "Li", "Li", "Li", "Li"], "positions_angstrom": [[-4.642, 2.018, 5.8], [-12.321, 2.018, 5.8], [-8.481, -4.616, 5.801], [-8.481, 0.579, 5.801], [-6.541, 1.214, 5.5], [-6.541, -3.981, 5.5], [-2.702, 1.382, 5.501], [-10.38, 1.382, 5.501], [-11.707, -1.305, 6.342], [-4.028, -1.305, 6.342], [-7.867, -1.293, 6.342], [-7.867, 3.902, 6.342], [-13.625, -0.465, 6.638], [-5.946, -0.465, 6.638], [-9.785, -2.133, 6.638], [-9.785, 3.062, 6.638], [-3.294, 0.368, 7.41], [-10.972, 0.368, 7.41], [-7.132, 2.228, 7.411], [-7.132, -2.967, 7.411], [-12.086, -2.178, 8.35], [-4.407, -2.178, 8.35], [-8.247, -0.42, 8.35], [-8.247, 4.775, 8.35], [-5.637, 0.405, 9.237], [-13.316, 0.405, 9.237], [-9.476, -3.002, 9.237], [-9.476, 2.193, 9.237], [-3.704, 1.272, 9.292], [-11.383, 1.272, 9.292], [-7.544, 1.325, 9.292], [-7.544, -3.87, 9.292], [-8.715, -1.299, 10.202], [-8.715, 3.896, 10.202], [-12.554, -1.299, 10.202], [-4.876, -1.299, 10.202], [-10.644, -0.422, 10.249], [-2.965, -0.422, 10.249], [-6.804, 3.019, 10.249], [-6.804, -2.176, 10.249], [-7.97, -4.776, 11.189], [-7.968, 0.418, 11.189], [-4.129, 2.18, 11.187], [-11.809, 2.179, 11.185], [-9.234, -2.176, 12.06], [-9.239, 3.016, 12.056], [-13.072, -0.422, 12.055], [-5.393, -0.418, 12.054], [-2.714, 0.347, 13.014], [-10.392, 0.339, 13.021], [-6.554, 2.256, 13.019], [-6.554, -2.938, 13.029], [-8.465, -3.901, 13.006], [-8.465, 1.29, 12.999], [-4.629, 1.308, 12.999], [-12.306, 1.302, 12.996], [-12.036, -1.232, 15.786], [-4.359, -1.226, 15.778], [-8.198, -1.375, 15.794], [-8.202, 3.826, 15.77], [-7.645, -0.437, 13.941], [-7.633, 4.762, 13.938], [-11.473, -2.168, 13.946], [-3.803, -2.174, 13.933], [-5.192, 0.428, 14.763], [-12.862, 0.418, 14.764], [-9.028, -3.038, 14.786], [-9.026, 2.16, 14.768], [-6.215, 3.014, 15.58], [-6.214, -2.183, 15.563], [-10.056, -0.416, 15.591], [-2.391, -0.421, 15.551], [-15.182, 5.608, 16.644], [-12.541, 4.784, 17.548], [-11.35, 7.393, 16.671], [-11.292, 2.223, 16.665], [-9.813, 5.608, 18.216], [-16.199, 3.046, 17.624], [-8.512, 2.964, 17.536], [-15.098, 0.392, 16.672], [-20.073, 4.845, 17.554], [-17.598, 5.799, 18.906], [-15.001, 4.565, 19.918], [-13.771, 7.187, 18.824], [-12.894, 2.318, 19.433], [-11.785, 5.316, 20.247], [-10.94, 8.321, 19.841], [-9.299, 3.411, 20.172], [-8.349, 6.745, 20.212], [-6.309, 4.652, 19.902], [-16.065, 6.475, 22.362], [-13.505, 4.743, 22.362], [-12.652, 7.629, 22.362], [-10.945, 3.011, 22.362], [-10.092, 5.897, 22.362], [-16.918, 3.588, 22.362], [-7.533, 4.166, 22.362], [-14.358, 1.857, 22.362], [-19.477, 5.32, 22.362], [-17.771, 5.897, 24.819], [-15.212, 4.166, 24.819], [-14.358, 7.052, 24.819], [-12.652, 2.434, 24.819], [-11.799, 5.32, 24.819], [-10.946, 8.206, 24.819], [-9.239, 3.588, 24.819], [-8.386, 6.475, 24.819], [-5.826, 4.743, 24.819]]}, "structure_relaxed_by_DFT": {"cell_angstrom": [[-7.679, 5.195, 0.0], [-7.679, -5.195, 0.0], [0.0, 0.0, 30.319]], "elements": ["W", "W", "W", "W", "C", "C", "C", "C", "C", "C", "C", "C", "W", "W", "W", "W", "W", "W", "W", "W", "W", "W", "W", "W", "W", "W", "W", "W", "C", "C", "C", "C", "C", "C", "C", "C", "W", "W", "W", "W", "W", "W", "W", "W", "W", "W", "W", "W", "W", "W", "W", "W", "C", "C", "C", "C", "C", "C", "C", "C", "W", "W", "W", "W", "W", "W", "W", "W", "W", "W", "W", "W", "Li", "Li", "Li", "Li", "Li", "Li", "Li", "Li", "Li", "Li", "Li", "Li", "Li", "Li", "Li", "Li", "Li", "Li", "Li", "Li", "Li", "Li", "Li", "Li", "Li", "Li", "Li", "Li", "Li", "Li", "Li", "Li", "Li", "Li", "Li", "Li"], "positions_angstrom": [[-4.642, 2.018, 5.8], [-12.321, 2.018, 5.8], [-8.481, -4.616, 5.801], [-8.481, 0.579, 5.801], [-6.541, 1.214, 5.5], [-6.541, -3.981, 5.5], [-2.702, 1.382, 5.501], [-10.38, 1.382, 5.501], [-11.707, -1.305, 6.342], [-4.028, -1.305, 6.342], [-7.867, -1.293, 6.342], [-7.867, 3.902, 6.342], [-13.625, -0.465, 6.638], [-5.946, -0.465, 6.638], [-9.785, -2.133, 6.638], [-9.785, 3.062, 6.638], [-3.294, 0.368, 7.41], [-10.972, 0.368, 7.41], [-7.132, 2.228, 7.411], [-7.132, -2.967, 7.411], [-12.086, -2.178, 8.35], [-4.407, -2.178, 8.35], [-8.247, -0.42, 8.35], [-8.247, 4.775, 8.35], [-5.637, 0.405, 9.237], [-13.316, 0.405, 9.237], [-9.476, -3.002, 9.237], [-9.476, 2.193, 9.237], [-3.704, 1.272, 9.292], [-11.383, 1.272, 9.292], [-7.544, 1.325, 9.292], [-7.544, -3.87, 9.292], [-8.715, -1.299, 10.202], [-8.715, 3.896, 10.202], [-12.554, -1.299, 10.202], [-4.876, -1.299, 10.202], [-10.644, -0.422, 10.249], [-2.965, -0.422, 10.249], [-6.804, 3.019, 10.249], [-6.804, -2.176, 10.249], [-7.969, -4.781, 11.165], [-7.967, 0.415, 11.164], [-4.128, 2.184, 11.164], [-11.807, 2.182, 11.161], [-9.259, -2.151, 12.073], [-9.262, 3.043, 12.072], [-13.098, -0.447, 12.071], [-5.424, -0.446, 12.071], [-2.72, 0.365, 12.994], [-10.397, 0.358, 13.0], [-6.561, 2.235, 12.998], [-6.562, -2.96, 13.005], [-8.487, -3.898, 12.984], [-8.486, 1.294, 12.976], [-4.647, 1.303, 12.976], [-12.325, 1.299, 12.973], [-12.038, -1.239, 15.793], [-4.37, -1.241, 15.777], [-8.198, -1.365, 15.804], [-8.202, 3.844, 15.789], [-7.659, -0.465, 13.892], [-7.642, 4.736, 13.889], [-11.488, -2.138, 13.893], [-3.82, -2.143, 13.88], [-5.17, 0.428, 14.756], [-12.839, 0.415, 14.754], [-9.008, -3.031, 14.776], [-9.003, 2.171, 14.757], [-6.207, 3.039, 15.558], [-6.211, -2.162, 15.536], [-10.041, -0.438, 15.561], [-2.376, -0.445, 15.523], [-15.152, 5.587, 16.64], [-12.473, 4.759, 17.554], [-11.319, 7.412, 16.672], [-11.282, 2.225, 16.646], [-9.754, 5.604, 18.18], [-16.174, 3.055, 17.629], [-8.499, 2.94, 17.534], [-15.066, 0.378, 16.68], [-20.042, 4.826, 17.561], [-17.583, 5.798, 18.926], [-14.988, 4.597, 19.892], [-13.712, 7.203, 18.754], [-12.877, 2.334, 19.414], [-11.751, 5.322, 20.217], [-10.932, 8.317, 19.821], [-9.287, 3.441, 20.138], [-8.337, 6.773, 20.2], [-6.307, 4.666, 19.88], [-16.07, 6.482, 22.336], [-13.51, 4.75, 22.336], [-12.657, 7.636, 22.336], [-10.95, 3.018, 22.336], [-10.097, 5.904, 22.336], [-16.923, 3.595, 22.336], [-7.538, 4.173, 22.336], [-14.363, 1.864, 22.336], [-19.482, 5.327, 22.336], [-17.776, 5.904, 24.792], [-15.216, 4.173, 24.792], [-14.363, 7.059, 24.792], [-12.657, 2.441, 24.792], [-11.804, 5.327, 24.792], [-10.95, 8.213, 24.792], [-9.244, 3.595, 24.792], [-8.391, 6.482, 24.792], [-5.831, 4.75, 24.792]]}, "work_of_adhesion_is_capped": "The calculated work to part is larger than the metal's own work of cohesion, so the work of adhesion is the latter. The work to part is the interface's, and a margin of under about 0.1 J/m² doesn't settle which would break first.", "notes_on_the_results": {"warnings": ["The first layer's atoms have moved sideways against one another by 0.9 Å in rms, so that layer has turned or rearranged under the rest of the film, and the results are for that structure. In PET-MAD this placing takes 2.49 J/m² to part, against a median of 2.49 for all 16."]}, "run_times": ["search of a film's placings with PET-MAD (108 atoms): 83 s on 16 vCPUs (AMD EPYC).", "r²SCAN+rVV10 relaxation of a slab, 5 runs (36 to 108 atoms): 39 to 418 s each on 16 vCPUs (AMD EPYC, Intel Xeon)."]}